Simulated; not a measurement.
{"formula": "K5UBr8", "space_group": "I-4", "property": "band gap", "method": {"name": "HSE06, without phonons or spin–orbit coupling", "program": "dft", "known_error": "We have no test on such magnets, and in our tests on four magnetic dioxides of actinides HSE06 missed the measured gap by 0.3 eV on average."}, "notes": ["Spin–orbit coupling, which is left out, splits a partly filled f shell, and may change this gap markedly.", "Coordinates of k are in the reciprocal axes of the conventional cell.", "The remaining notes are on the crystal's structure and ground state.", "The ground state's moments on uranium are the spins alone, without the orbital moments that spin–orbit coupling brings. The real moments on uranium, and their order, may be quite different, or they may vanish.", "r²SCAN+U can choose the wrong magnetic order, or give one to a crystal that really has none."], "caution": "Some of these results are doubtful; see the notes after them.", "structure": {"cell": {"a": 9.678, "c": 9.723}, "sites": [["K", "2a", 0, 0, 0], ["K", "8g", 0.1193, 0.2541, 0.6392], ["U", "2c", 0, 0.5, 0.25], ["Br", "8g", 0.065, 0.3293, 0.9733], ["Br", "8g", 0.069, 0.2021, 0.3145]], "relaxed_in": "r²SCAN+U (U = 1 eV on uranium)", "starting_structure": "a calculated one from the Alexandria database"}, "values": {"band_gap_eV": 3.51, "gap_type": "direct", "valence_top_at": "Γ", "conduction_bottom_at": "Γ", "least_direct_gap_eV": 3.51, "band_gap_with_spin_orbit_eV": null, "sizes_of_the_largest_moments_within_atomic_spheres_μB": {"U": 2.82}}, "ground_state": {"method": "r²SCAN+U", "program": "dft", "energy_above_hull_meV_per_atom": 29, "band_gap_eV": 2.45, "band_gap_with_spin_orbit_eV": 2.35, "magnetic_order": "ferromagnetic", "kind_of_order_is_decided_in_this_method": false}, "notes_on_the_results": {"notes": ["Both edges belong to the majority spin.", "The valence bands are as high at the zone-boundary point k = (0.5, 0, 0.5), to within 0.01 eV.", "HSE06's state is the lower of two that were found with the d or f orbitals filled differently, by 3 meV per atom.", "HSE06 with spin–orbit coupling isn't set up here for magnets. The change that the coupling makes in r²SCAN+U would leave a gap of 3.41 eV, but what it does to this partly filled shell there needn't hold in HSE06.", "The remaining notes are on the crystal's structure and ground state.", "The magnetic order is undecided, since the lowest states are too close to rank with confidence. The spins lie 8.4 Å or more apart and hardly couple, so they would be paramagnetic at all but the lowest temperatures.", "An order of the f orbitals strains the crystal by up to 0.2% and shifts atoms by up to 0.03 Å, which is averaged out in the structure that is given."]}, "run_times": {"this_property": ["HSE06 single point with band energies (14 atoms, 3×3×3 k-mesh, bands at 5 k-points, spin-polarised): 23 min on 16 vCPUs (Intel Xeon).", "HSE06 single point with band energies (14 atoms, 3×3×3 k-mesh, bands at 5 k-points, spin-polarised): 10 min on 32 vCPUs (Intel Xeon).", "PBEsol+U single point, 2 runs (14 atoms, 2×2×2 k-mesh, spin-polarised): 19 to 20 s each on 4 vCPUs (Intel Xeon).", "PBEsol+U search for the lowest filling of the orbitals (14 atoms, 2×2×2 k-mesh, spin-polarised, light settings): 2.0 min on 4 vCPUs (Intel Xeon).", "Together these used 12 vCPU-hours."]}}